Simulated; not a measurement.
{"material": "amorphous SiO₂/largely crystalline HfO₂ with an oxide layer of 75% Ho and 25% Ba", "family": "dipole layers between amorphous silica and largely crystalline hafnia", "design": {"dopant": "Ba", "codopant": "Ho", "share": 75}, "added_cations_1e14_per_cm2": {"Ba": 1.81, "Ho": 5.44}, "method": "Learned potentials made this structure. NEP89 quenched the two films, and PET-MAD relaxed them, and then, with every mass set to 25 u, melted the middle of the stack at 5000 K, held it at 3200 K for 4.5 ps, cooled it to 1400 K in 9 ps and then to 100 K, and relaxed it. r²SCAN in our DFT code at 500 eV (PAW, Γ point, dipole correction) then relaxed it for up to 12 steps, towards 0.12 eV/Å. Atoms tagged 0 stayed where the potentials put them, and those tagged 2 moved as one body. The undoped stacks' and crystalline oxides' values were calculated beforehand in our DFT code, with the same PAW files. A threshold shift is the vacuum step of a blank, which is the same stack with a layer of HfO₂, less this stack's. The learned potential is poor for open 4f shells, so it melted Y in place of Ho, and only the DFT relaxation tells the two apart. There Ho is trivalent, with its 4f electrons held in the core, so their levels are left out of the gap.", "check_against_measurements": "This method missed its check: for six elements, differences between mean shifts were 0.32 V off, where 0.25 was allowed and predicting no change gives 0.44. That supports a large change's direction, and not its size. The other quantities are unchecked. No measured shift was compared for Ba. No measured shift was compared for Ho.", "limits": "There is no silicon channel, gate metal or fixed charge, and the layer was put at the interface by hand. The potentials have no explicit long-range electrostatics. PET-MAD's energies favour large dipoles more than r²SCAN's do, so it probably exaggerates differences between layers. The slab's free faces can set its gap. The melt's height is fixed by an assumed volume for each oxide, which the added thickness mostly repeats.", "note": "This is one small glass. Its step scatters from glass to glass by 0.6 to 1.2 V, depending on the layer, so only the mean of many is a prediction. A state's shares are as our DFT code divides it among the atoms, and another division would give other shares.", "caution": "Some of these results are doubtful; see the notes after them.", "zero_of_the_shifts": "The blank only adds HfO₂ to HfO₂, which should shift nothing, yet its vacuum step lies 0.26 ± 0.05 V from that of the stack with no layer, for an unknown cause. So the zero of these shifts is unsure by about that much, and those from the blank were mostly more negative than the measured ones.", "threshold_shift_of_all_cells_V": {"mean": -0.553, "standard_error": 0.078, "cells": 128, "mean_from_the_stack_with_no_layer": -0.289}, "r2SCAN": {"vacuum_step_hafnia_less_silica_eV": -1.012, "slab_gap_eV": 4.262, "highest_filled_state_shares": {"O": 0.95, "Si": 0.02, "Hf": 0.01, "Ho": 0.02, "Ba": 0.0}, "lowest_empty_state_shares": {"O": 0.41, "Si": 0.0, "Hf": 0.57, "Ho": 0.01, "Ba": 0.0}, "threshold_shift_V": -0.384, "largest_force_left_eV_per_angstrom": 0.058, "dopants": {"Ba": {"effective_coordination_number": 6.96, "oxygen_bond_angstrom": 2.866, "share_of_its_oxygens_on_Si": 0.53, "share_of_its_oxygens_on_Hf": 0.59}, "Ho": {"effective_coordination_number": 4.77, "oxygen_bond_angstrom": 2.226, "share_of_its_oxygens_on_Si": 0.52, "share_of_its_oxygens_on_Hf": 0.48}}, "Si_O_Si_bridges": 40, "oxygens_on_one_Si": 16, "O_O_bonds": 0}, "structure_from_the_learned_potentials": {"cell_angstrom": [10.5, 10.5, 29.0], "elements": "O O Si O Si O O O O O Si Si O O O O O O O Si O O Si O O O O O Si O O O O Si O Si O Si O O Si O O O Si O O O Si O Si Si Si Si Si O O O O O O O O O Si Si Si Si O Si O Si O O O Hf O O O O O O O Hf Hf O O O O O Hf Hf O O O O O O Hf Hf O O Hf O Hf O O Hf Hf O Hf Hf O O Hf O Hf O O Hf O O O O O O Hf O Hf O O Hf O O O Hf O Hf Hf O O Hf Hf O O O O Ho O Ho O O Ho Ba Ho O Ba O O Ho Ho O O", "tags": "1110110010000111110001001100101010111010100110110100000000110000011111112122121211122221112122111121111112211221122212222121222211221112112221121111111111111111111", "positions_angstrom": [[6.492, 6.483, 11.431], [10.468, 4.039, 9.39], [1.125, 0.736, 8.989], [2.556, 7.418, 8.525], [2.316, 5.156, 11.094], [7.144, 4.03, 12.236], [2.048, 0.667, 7.698], [3.734, 3.728, 5.765], [1.38, 9.652, 9.632], [0.396, 8.59, 7.481], [4.088, 7.032, 8.175], [5.14, 9.681, 6.646], [4.251, 5.845, 7.088], [4.724, 3.65, 13.267], [9.35, 7.802, 19.109], [2.327, 5.608, 18.065], [0.241, 7.281, 9.746], [4.484, 8.39, 11.45], [7.866, 5.01, 7.376], [4.957, 4.532, 6.449], [5.914, 10.472, 7.848], [8.078, 0.015, 9.327], [1.022, 4.642, 8.339], [4.654, 8.32, 7.385], [8.907, 1.942, 10.67], [6.522, 8.767, 10.015], [7.579, 8.41, 7.676], [7.849, 2.363, 8.115], [3.804, 5.287, 17.221], [9.134, 9.117, 5.604], [2.41, 2.616, 14.188], [1.551, 3.405, 7.427], [7.005, 4.378, 9.71], [1.189, 8.236, 8.829], [6.636, 1.933, 13.855], [10.167, 6.639, 11.132], [9.877, 7.789, 12.196], [7.139, 3.821, 8.195], [4.785, 7.399, 13.809], [9.204, 5.132, 5.233], [5.62, 7.572, 10.613], [6.347, 9.361, 5.57], [3.873, 10.435, 5.973], [2.276, 5.078, 9.461], [6.322, 1.217, 15.332], [7.524, 7.031, 5.489], [8.89, 5.64, 11.022], [1.557, 1.565, 10.262], [2.306, 0.413, 6.115], [3.706, 1.338, 12.272], [7.704, 5.474, 5.827], [7.001, 9.549, 8.671], [0.225, 5.644, 5.62], [2.143, 3.384, 5.885], [7.676, 8.526, 6.051], [5.615, 3.677, 7.666], [6.231, 4.824, 5.421], [2.024, 1.841, 5.381], [4.959, 6.687, 9.45], [10.159, 1.075, 8.43], [0.423, 7.21, 5.164], [0.58, 5.734, 7.214], [1.295, 9.807, 5.449], [1.266, 4.502, 5.056], [0.193, 8.676, 5.889], [3.692, 7.52, 12.657], [7.365, 5.127, 11.077], [8.764, 1.488, 9.143], [2.365, 8.357, 12.989], [6.324, 3.522, 13.546], [2.495, 3.675, 11.786], [3.392, 2.77, 12.899], [9.136, 6.976, 22.11], [8.903, 0.037, 18.0], [7.386, 9.729, 23.883], [5.639, 8.44, 23.503], [3.864, 5.611, 20.394], [2.141, 4.456, 21.92], [9.074, 5.503, 18.1], [3.89, 2.046, 23.942], [8.149, 7.76, 14.55], [10.148, 7.831, 16.518], [5.247, 5.24, 18.102], [9.142, 3.197, 23.508], [0.388, 0.612, 22.409], [5.644, 4.448, 21.923], [0.392, 2.046, 23.937], [7.272, 2.068, 16.351], [0.33, 0.129, 20.125], [7.493, 0.488, 20.255], [9.137, 8.441, 23.502], [8.992, 9.609, 19.85], [3.884, 9.73, 23.877], [7.388, 7.288, 23.93], [10.146, 5.326, 14.992], [5.879, 0.355, 18.116], [3.739, 3.188, 19.546], [3.492, 3.792, 16.668], [7.388, 5.857, 22.403], [0.522, 1.027, 14.45], [4.034, 8.818, 18.963], [0.818, 5.563, 11.679], [7.426, 1.58, 18.332], [0.551, 3.178, 19.675], [2.398, 9.907, 19.571], [3.885, 7.29, 23.929], [3.888, 4.486, 23.875], [2.208, 4.434, 19.838], [5.527, 9.817, 19.748], [0.384, 9.731, 23.874], [3.886, 5.859, 22.403], [8.413, 9.029, 16.034], [7.369, 5.578, 20.23], [7.392, 2.044, 23.944], [3.889, 0.612, 22.415], [0.39, 4.487, 23.871], [7.586, 6.867, 18.703], [5.642, 9.699, 21.925], [2.139, 6.979, 22.105], [5.642, 3.194, 23.51], [2.141, 1.726, 22.121], [6.828, 10.173, 15.296], [5.638, 6.972, 22.113], [1.436, 8.397, 18.683], [2.136, 9.702, 21.919], [9.14, 4.451, 21.92], [2.141, 3.198, 23.506], [5.641, 1.723, 22.128], [2.885, 1.963, 16.122], [9.094, 2.856, 18.045], [9.139, 1.727, 22.124], [7.39, 0.609, 22.416], [0.378, 5.694, 20.092], [0.57, 0.569, 12.502], [9.812, 2.558, 13.761], [2.137, 8.442, 23.499], [7.096, 8.473, 19.787], [5.365, 4.238, 19.845], [0.387, 5.861, 22.398], [7.393, 4.485, 23.878], [9.132, 9.702, 21.923], [9.185, 4.197, 19.631], [0.433, 6.861, 18.167], [0.389, 7.291, 23.925], [2.369, 0.722, 18.003], [9.665, 10.116, 14.853], [3.955, 0.456, 20.392], [9.23, 3.584, 15.597], [7.099, 3.138, 19.562], [2.372, 10.298, 11.729], [2.189, 0.208, 15.226], [4.132, 6.441, 16.164], [6.216, 6.53, 15.129], [8.439, 10.215, 12.399], [0.129, 2.929, 11.444], [3.376, 6.133, 11.81], [3.931, 9.095, 16.294], [4.739, 1.284, 15.668], [6.999, 7.665, 16.952], [10.351, 7.227, 14.34], [0.298, 1.505, 18.26], [0.666, 2.24, 16.219], [6.855, 4.461, 14.763]]}, "structure_after_r2SCAN": {"cell_angstrom": [10.5, 10.5, 29.0], "elements": "O O Si O Si O O O O O Si Si O O O O O O O Si O O Si O O O O O Si O O O O Si O Si O Si O O Si O O O Si O O O Si O Si Si Si Si Si O O O O O O O O O Si Si Si Si O Si O Si O O O Hf O O O O O O O Hf Hf O O O O O Hf Hf O O O O O O Hf Hf O O Hf O Hf O O Hf Hf O Hf Hf O O Hf O Hf O O Hf O O O O O O Hf O Hf O O Hf O O O Hf O Hf Hf O O Hf Hf O O O O Ho O Ho O O Ho Ba Ho O Ba O O Ho Ho O O", "tags": "1110110010000111110001001100101010111010100110110100000000110000011111112122121211122221112122111121111112211221122212222121222211221112112221121111111111111111111", "positions_angstrom": [[6.431, 6.54, 11.436], [10.457, 4.039, 9.373], [1.126, 0.73, 8.982], [2.556, 7.418, 8.525], [2.255, 5.239, 11.069], [7.182, 4.136, 12.176], [2.048, 0.667, 7.698], [3.734, 3.728, 5.765], [1.382, 9.661, 9.634], [0.396, 8.59, 7.481], [4.088, 7.032, 8.175], [5.14, 9.681, 6.646], [4.251, 5.845, 7.088], [4.694, 3.858, 13.154], [9.164, 8.245, 18.932], [2.201, 6.008, 17.888], [0.23, 7.307, 9.726], [4.376, 8.471, 11.304], [7.866, 5.01, 7.376], [4.957, 4.532, 6.449], [5.914, 10.472, 7.848], [8.075, 0.019, 9.328], [1.022, 4.642, 8.339], [4.654, 8.32, 7.385], [8.905, 1.961, 10.653], [6.514, 8.786, 10.013], [7.579, 8.41, 7.676], [7.849, 2.363, 8.115], [3.673, 5.645, 17.059], [9.134, 9.117, 5.604], [2.364, 2.87, 14.126], [1.551, 3.405, 7.427], [6.974, 4.422, 9.685], [1.189, 8.236, 8.829], [6.581, 2.148, 13.761], [10.132, 6.712, 11.109], [9.86, 7.881, 12.156], [7.139, 3.821, 8.195], [4.805, 7.622, 13.648], [9.204, 5.132, 5.233], [5.571, 7.619, 10.593], [6.347, 9.361, 5.57], [3.873, 10.435, 5.973], [2.247, 5.124, 9.439], [6.215, 1.496, 15.241], [7.524, 7.031, 5.489], [8.831, 5.791, 10.894], [1.57, 1.593, 10.225], [2.306, 0.413, 6.115], [3.689, 1.462, 12.311], [7.704, 5.474, 5.827], [7.001, 9.549, 8.671], [0.225, 5.644, 5.62], [2.143, 3.384, 5.885], [7.676, 8.526, 6.051], [5.615, 3.677, 7.666], [6.231, 4.824, 5.421], [2.024, 1.841, 5.381], [4.968, 6.684, 9.438], [10.155, 1.059, 8.426], [0.423, 7.21, 5.164], [0.58, 5.734, 7.214], [1.295, 9.807, 5.449], [1.266, 4.502, 5.056], [0.193, 8.676, 5.889], [3.624, 7.672, 12.578], [7.341, 5.227, 11.015], [8.765, 1.488, 9.137], [2.332, 8.54, 12.958], [6.287, 3.735, 13.457], [2.478, 3.755, 11.705], [3.374, 2.93, 12.858], [8.971, 7.439, 21.959], [8.771, 0.457, 17.865], [7.221, 10.192, 23.733], [5.474, 8.903, 23.353], [3.711, 6.067, 20.233], [1.975, 4.919, 21.77], [8.9, 5.942, 18.0], [3.725, 2.509, 23.792], [8.086, 8.075, 14.451], [10.067, 8.23, 16.392], [5.108, 5.646, 17.954], [8.977, 3.66, 23.357], [0.223, 1.075, 22.259], [5.479, 4.911, 21.773], [0.227, 2.509, 23.786], [7.174, 2.382, 16.213], [0.166, 0.585, 19.988], [7.347, 0.936, 20.106], [8.972, 8.904, 23.352], [8.836, 10.037, 19.706], [3.718, 10.193, 23.727], [7.222, 7.751, 23.78], [10.022, 5.628, 15.024], [5.716, 0.814, 17.977], [3.589, 3.63, 19.434], [3.37, 4.124, 16.577], [7.223, 6.32, 22.253], [0.438, 1.307, 14.386], [3.88, 9.265, 18.804], [0.745, 5.598, 11.642], [7.29, 1.999, 18.208], [0.399, 3.633, 19.513], [2.239, 10.324, 19.448], [3.72, 7.753, 23.779], [3.723, 4.948, 23.725], [2.07, 4.877, 19.694], [5.358, 10.271, 19.599], [0.218, 10.194, 23.724], [3.721, 6.322, 22.253], [8.308, 9.356, 15.94], [7.182, 6.016, 20.103], [7.227, 2.507, 23.794], [3.724, 1.075, 22.265], [0.225, 4.95, 23.721], [7.402, 7.292, 18.582], [5.477, 10.162, 21.775], [1.974, 7.442, 21.955], [5.477, 3.657, 23.36], [1.976, 2.189, 21.971], [6.663, 10.438, 15.238], [5.473, 7.436, 21.963], [1.263, 8.77, 18.674], [1.97, 10.165, 21.769], [8.975, 4.914, 21.77], [1.976, 3.661, 23.355], [5.476, 2.186, 21.978], [2.785, 2.276, 16.071], [8.948, 3.283, 17.898], [8.974, 2.19, 21.973], [7.224, 1.072, 22.266], [0.23, 6.142, 19.954], [0.545, 0.772, 12.462], [9.822, 2.873, 13.61], [1.972, 8.905, 23.349], [6.929, 8.929, 19.619], [5.215, 4.68, 19.712], [0.222, 6.324, 22.248], [7.228, 4.948, 23.728], [8.967, 10.165, 21.773], [9.016, 4.625, 19.487], [0.278, 7.26, 18.074], [0.223, 7.754, 23.775], [2.204, 1.153, 17.898], [9.488, 10.493, 14.763], [3.79, 0.896, 20.244], [9.139, 3.838, 15.442], [6.955, 3.58, 19.419], [2.335, 10.464, 11.725], [2.073, 0.484, 15.191], [4.043, 6.74, 15.955], [6.163, 6.78, 15.018], [8.346, 10.323, 12.323], [0.124, 2.973, 11.408], [3.265, 6.258, 11.802], [3.936, 9.419, 16.106], [4.632, 1.623, 15.55], [6.853, 8.002, 16.793], [10.25, 7.482, 14.304], [0.146, 1.94, 18.154], [0.536, 2.579, 16.1], [6.805, 4.721, 14.644]]}, "notes_on_the_results": {"known_limit": "Where our DFT code holds a lanthanide's 4f shell in the core, it uses pslibrary's PAW files with an added f projector. That projector was set by agreement with VASP, so a repeat in VASP isn't wholly independent. "}, "run_times": ["melt and quench of 2 cells with the learned potential PET-MAD, 64 runs (163 atoms): 2,783 to 5,676 s each on 4 vCPUs (AMD EPYC, Intel Xeon).", "r²SCAN relaxation in our DFT code, 128 runs (163 atoms): 131 to 1,271 s each on 16 vCPUs (AMD EPYC, Intel Xeon).", "HSE06 single point in our DFT code, 4 runs (163 atoms): 660 to 1,453 s each on 16 vCPUs (Intel Xeon)."]}